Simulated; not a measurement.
{"formula": "Fe2Ni9Zn", "space_group": "P4/mmm", "property": "magnetocrystalline anisotropy and orbital moments", "method": {"name": "r²SCAN with spin–orbit coupling, in the projected form, by second variation, summed by tetrahedra", "program": "dft", "known_error": "On 20 ferromagnetic metals in our tests, given their measured structures and orders, it had the measured easy direction for 16 and the anisotropy constant within a factor of two for 10, but another order can reverse its sign. r²SCAN has no unique form for spins that can tilt. On 60 random magnets with small cells, in the DFT code but with smearing, older PAW data and coarser k-meshes, the spin–orbit part in its multicollinear form, which we trust less, differed from the projected form's by a median of 21%, and had the other sign for 6. In the projected form, second variation came within 10% of self-consistent runs for 56 of the 58 of those that had both."}, "notes": ["The anisotropy is for 0 K, and includes the dipolar energy. We haven't tested the orbital moments against measurements.", "An element's sites are numbered as they come in the structure.", "The remaining notes are on the crystal's structure and ground state.", "r²SCAN can give a metal moments that are too large, or that the real one lacks, and can choose the wrong order."], "structure": {"cell": {"a": 3.524, "c": 10.518}, "sites": [["Fe", "2g", 0, 0, 0.3318], ["Ni", "1c", 0.5, 0.5, 0], ["Ni", "2e", 0, 0.5, 0.5], ["Ni", "2h", 0.5, 0.5, 0.3348], ["Ni", "4i", 0, 0.5, 0.1698], ["Zn", "1a", 0, 0, 0]], "relaxed_in": "r²SCAN", "starting_structure": "a calculated one from the Alexandria database"}, "values": {"anisotropy_constant_MJ_per_m3": -0.27, "anisotropy_energy_meV_per_magnetic_atom": -0.02, "easy_plane_at_right_angles_to": "c", "direction_is_clear_of_the_k_point_error": true, "field_that_turns_it_out_of_the_plane_T": 0.64, "spin_magnetisation_T": 1.06, "orbital_moments_μB": {"spins along c": {"Fe": 0.051, "Ni1": 0.03, "Ni2": 0.044, "Ni3": 0.042, "Ni4": 0.038}, "spins along a": {"Fe": 0.049, "Ni1": 0.037, "Ni2": 0.043, "Ni3": 0.041, "Ni4": 0.037}}}, "ground_state": {"method": "r²SCAN", "program": "dft", "energy_above_hull_meV_per_atom": 0, "magnetic_order": "ferromagnetic"}, "notes_on_the_results": {"notes": ["Spin–orbit coupling is added to the collinear state by second variation. In r²SCAN the spin moments within atomic spheres are Fe 3.15, Ni1 0.54, Ni2 0.82, Ni3 0.78, Ni4 0.68, Zn −0.05 μB. The magnetic atoms are taken to be those of Fe, Ni1, Ni2, Ni3 and Ni4.", "The spins lie in the plane at right angles to c. Along c they cost 0.0200 meV per magnetic atom more, so K = −0.270 MJ/m³, to within about 0.018 from the k-points and how they are summed.", "In meV per magnetic atom, the energy along a less that along c is made of −0.0136 from spin–orbit coupling in second variation with smearing, +0.0003 from removing the smearing and −0.0067 from the dipolar fields between the atoms (without a sample's shape). Half the change in each element's spin–orbit energy is Fe +0.0028, Ni −0.0159, Zn −0.0004. That splits what two elements cause together equally between them, and would add up to the first part if second order were exact.", "Orbital moments are means over a site's atoms, projected on orthogonalised (Löwdin) atomic orbitals, in second variation, and positive where parallel to the atom's spin.", "As a magnet it has no easy axis, and so no magnetic hardness.", "The dipolar part is summed over the spin density of the run without spin–orbit coupling. It leaves out each atom's field on itself, taking an atom to be all the points that lie nearest to it.", "In its projected form, r²SCAN sees the spin density only along the direction that is being tested, so a tilt of the spins away from that direction has no exchange field.", "The finest k-mesh has 2,304 points. The directions' energies are summed on it by tetrahedra, which have no smearing but converge more slowly with the k-mesh. The density, the spin and orbital moments and the elements' shares have a Gaussian smearing of 0.1 eV. The PAW data and the cutoff, of 561 eV, are the defaults of the DFT code."]}, "run_times": {"this_property": ["r²SCAN single point (12 atoms, 288 k-points, spin-polarised): 28 s on 4 vCPUs (Intel Xeon).", "NumPy and SciPy, dipolar sum over the spin density: 6 s on 4 vCPUs (Intel Xeon).", "r²SCAN single point with force-theorem magnetic anisotropy, continued from the converged state (12 atoms, 288 k-points, 2,304-point k-mesh for the non-self-consistent bands, spin-polarised): 4.0 min on 4 vCPUs (Intel Xeon).", "Together these used 18 vCPU-minutes."]}}